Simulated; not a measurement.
{"formula": "Ca2Au5Si2", "space_group": "P4/mmm", "property": "Mössbauer parameters", "of": {"nucleus": "197Au"}, "method": {"name": "r²SCAN", "program": "dft", "known_error": "Those of linear gold(I) were 11 to 38% too small, and those of square-planar gold(III) up to 1.9 mm/s off, most of all where the measured one is near zero."}, "notes": ["Spin–orbit coupling is left out, which can move the gradients at and beside Au. In our tests it moved some heavy elements' by next to nothing, and Bi's in Bi₂Se₃ by over half.", "The line was fitted to shifts from −1.47 to +2.45 mm/s, so one outside that range may be further off."], "caution": "Some of these results are doubtful; see the notes after them.", "values": {"sites": {"Au1": {"isomer_shift_mm_per_s": null, "quadrupole_splitting_mm_per_s": 0.14, "Vzz_1e21_V_per_m2": 1.32, "asymmetry": 0, "Vzz_axis": "along c (towards a neighbouring Si)"}, "Au2": {"isomer_shift_mm_per_s": null, "quadrupole_splitting_mm_per_s": -1.93, "Vzz_1e21_V_per_m2": -16.8, "asymmetry": 0.72, "Vzz_axis": "at right angles to c"}}}, "structure": {"cell": {"a": 4.437, "c": 8.843}, "sites": [["Ca", "1a", 0, 0, 0], ["Ca", "1b", 0, 0, 0.5], ["Au", "1c", 0.5, 0.5, 0], ["Au", "4i", 0, 0.5, 0.2372], ["Si", "2h", 0.5, 0.5, 0.3645]], "relaxed_in": "r²SCAN", "starting_structure": "a calculated one from the Alexandria database"}, "ground_state": {"method": "r²SCAN", "program": "dft", "energy_above_hull_meV_per_atom": 55, "magnetic_order": "none"}, "notes_on_the_results": {"notes": ["The parameters are for atoms at rest. Velocities are for the γ ray of 77.3 keV. The splitting has the sign of eQVzz, for the ground level's tabulated quadrupole moment Q of +547 mb (Stone, IAEA, INDC(NDS)-0833, 2021). A site's number counts its element's sites in the structure's order.", "At Au1 the isomer shift comes out as +2.09 mm/s.", "At Au1, a coarser mesh of k-points changes the quadrupole splitting by 0.03 mm/s.", "At Au2 the isomer shift comes out as +3.47 mm/s.", "By Löwdin's projections in the DFT code, Au1's d orbitals hold 9.70 electrons, and dxy + dx²−y² − (dxz + dyz)/2 − dz² is +0.01, with z along the axis of Vzz; Au2's d orbitals hold 9.64 electrons, and dxy + dx²−y² − (dxz + dyz)/2 − dz² is +0.08, with z along the axis of Vzz. These counts move charge from anions to cations, so they compare only between sites with like neighbours, and to about 0.03 electron. A positive imbalance makes Vzz more positive, but uneven p orbitals, which aren't counted, often outweigh it.", "The isomer shift is against a source in Pt, from the density at the nucleus by a straight line that is fitted to the measured shifts of 12 sites. It misses those by nearly a fifth of their range, so the shift isn't given as a value."]}, "run_times": {"this_property": ["r²SCAN single point with electric field gradients (9 atoms, 2,366 k-points): 2.4 min on 4 vCPUs (Intel Xeon).", "r²SCAN single point with electric field gradients on a coarser k-mesh as a check (9 atoms, 980 k-points): 29 s on 4 vCPUs (Intel Xeon).", "r²SCAN single point (9 atoms, 512 k-points): 22 s on 4 vCPUs (AMD EPYC).", "Together these used 13 vCPU-minutes."]}}